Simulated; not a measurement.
{"film": "amorphous In–Ga–Zn oxide (In:Ga:Zn = 1:2:1)", "defect": "one H in an oxygen vacancy", "method": "Plane-wave PAW DFT in VASP 6.6.1, with the potentials In_d, Ga_d_GW, Zn, O and H, at 450 eV, in a periodic amorphous cell of about 72 metal atoms, made self-consistent at the one k-point (¼, ¼, ¼). Each run begins with a rough one in PBEsol, which in a charged cell gives a BRMIX warning, as it starts from neutral atoms. Every run is a single point at a structure that r²SCAN relaxed in our DFT code, in a cell that a learned potential had quenched. A defect's structure is a minimum from a search about one site. It needn't be the lowest there, nor its charge the stable one. The cell has one defect for about 100 O, and a uniform background cancels any charge. Its O are matched to the perfect film's by the least movement, which also names any vacant site, and a distance from the defect is from the nearest of that site and its H. r²SCAN and LAK are meta-GGAs, and HSE06 is a screened hybrid. A quadrupole coupling, as NMR sees it, is C_Q = eQV_zz/h, where V_zz is the largest principal value in size of the electric field gradient at the nucleus, with the atoms at rest and no spin. η is that tensor's asymmetry, from 0 to 1, and near 1 the sign of C_Q means little. Q is 2.85783 for ²H, −25.58 for ¹⁷O, 772 for ¹¹⁵In, 107 for ⁷¹Ga and 122 for ⁶⁷Zn, in mb (Pyykkö, Mol. Phys. 116, 1328, 2018), the last good to 8%. The cores are frozen, so their polarisation is left out. The atoms described are any H, any hydroxyl's O, the nearest metal to any H on metal and, where electrons are trapped, the nearby metal or pair of metals whose spheres gain most s electrons in r²SCAN. Beside an H, those must also match the metals that hold the electrons in our DFT code. If that leaves no O or no metal, the most changed one is added, which is that within 4 Å whose 1s level the defect moves most, up or down. In, Ga and Zn count as bonded to O within 2.65, 2.35 and 2.5 Å, and to H within 2.45, 2.2 and 2.25, and H to O within 1.3.", "film's_making": "The film is modelled by 8 cubic, periodic and stoichiometric cells of 171 atoms, with no surface and no hydrogen of their own. A learned potential cooled each from a melt, at 10 K/ps from 1,900 to 700 K, at no pressure. r²SCAN relaxed the cells to zero pressure, though a cube keeps a shear stress of about 1 GPa, and aged them: it put a vacancy (neutral, and +2) or a proton at each O, or a hydride beside each metal atom, relaxed, undid that and relaxed again, and kept any form that was over 0.04 eV lower with no O–O or metal–metal bond. A wider search can still find lower ones. A sputtered or ALD film isn't made so, and its structure may differ.", "known_errors": "Against PySCF's r²SCAN with all electrons in 11 small molecules, the gradients at In, Ga and Zn were on average 10 to 12% too small with the usual potentials, and 2 to 4% with semicore ones, which free the next s and p shells. With either they were about 4% too small at O, and 3% too large at H. In four cells of amorphous InGaZnO₄, semicore potentials raised In's by 10%, Ga's by 9% and Zn's by 4%. No value here is corrected for that. In five defects' cells with the usual potentials, a cutoff of 600 eV or four k-points moved an element's in r²SCAN by under 1% on average. No larger cell was tried, and no second code has repeated a film.", "lab_check": "Against seven measured couplings of Zn, Ga and O in crystalline oxides and hydroxides, r²SCAN's median miss was 20%, which misses our bar of 15%, LAK's 20% and HSE06's 18%. r²SCAN's were 20 to 26% too small at three Ga, 43% at the one Zn, and up to 17% too large at three O. With semicore potentials, which we tried afterwards, its median miss was 18%. We found none at In or H, or in a film.", "series": "Quadrupole couplings: single H atoms in oxygen vacancies in amorphous In–Ga–Zn oxide (In:Ga:Zn = 1:2:1)", "cell": {"name": "cell 5, site 163, from a later search", "atoms_with_no_defect": "In18 Ga36 Zn18 O99", "side_Å": 13.03, "film's_density_g/cm³": 5.66}, "charge": "−1", "hydrogen_is": "H on metal", "metals_about_the_vacant_site_in_the_perfect_film": "InGaZn", "atoms_within_4_Å_of_the_defect_or_described_below,_by_their_numbers_in_this_cell,_xyz_in_Å": "the vacant site: -1.05 1.54 -0.01; H 170: 0.00 0.00 0.00; Ga 42: -2.47 0.99 0.39; Zn 61: 1.15 -0.48 1.06; Zn 59: -1.21 3.23 0.17; In 12: 0.90 0.98 -1.49; O 156: 0.72 2.97 -0.63; O 113: -3.07 0.98 -1.59; O 145: 1.85 -0.86 -1.66; O 114: -2.49 -0.88 0.67; O 100: 2.28 1.23 1.14; Zn 68: 0.83 -2.46 -1.33; O 111: -0.48 0.44 -3.01; O 115: 0.06 -2.31 2.14; Ga 25: -2.02 1.45 -3.07; Zn 57: -1.70 -1.53 2.30; O 169: 1.09 -0.09 3.06; O 140: -1.58 4.20 1.84; O 122: -3.83 1.29 1.81; O 165: -0.52 -3.31 -0.28; O 74: 2.75 -1.73 0.90; O 86: -1.80 4.93 -1.02; O 141: -1.50 3.26 -3.20; Ga 26: 2.31 2.93 0.45; Zn 58: 3.53 -1.09 -0.90; O 155: 0.33 2.71 3.53; Zn 62: -0.39 0.97 3.89", "about_this_form": ["A wider search in r²SCAN has since found a lower form at this site and charge.", "The perfect film here is a lower form of the cell, to which the search for this defect led.", "Its H is bonded as at charge +1, and metals nearby trap the two further electrons. Except in Ga-rich films with no In, such forms nearly always lie over their site's form at +1 in HSE06, even with the Fermi level at the conduction edge."], "nuclei": [{"nucleus": "²H of atom 170", "is": "an H on metal", "neighbours_(and_how_many_O_each_metal_has)": "Zn at 1.64 Å (4 O), In at 2.00 Å (4 O); nearest O at 2.63 and 2.73 Å", "C_Q_MHz": {"r²SCAN": 0.047, "LAK": 0.049, "HSE06": 0.049}, "η": {"r²SCAN": 0.61, "LAK": 0.63, "HSE06": 0.6}}, {"nucleus": "¹⁷O of atom 145", "is": "the most changed O within 4 Å", "neighbours_(and_how_many_O_each_metal_has)": "Zn at 1.86 Å (4 O), Zn at 1.93 Å (4 O), In at 2.08 Å (4 O)", "from_the_defect_Å": 2.63, "in_the_perfect_film": "Zn at 1.94 Å (5 O), Zn at 1.97 Å (4 O), Zn at 2.03 Å (4 O), In at 2.10 Å (5 O)", "moved_from_there_Å": 1.08, "in_the_perfect_film_in_r²SCAN": {"C_Q_MHz": -2.13, "η": 0.85}, "C_Q_MHz": {"r²SCAN": 4.47, "LAK": 4.19, "HSE06": 4.53}, "η": {"r²SCAN": 0.27, "LAK": 0.24, "HSE06": 0.29}}, {"nucleus": "⁶⁷Zn of atom 61", "is": "the nearest metal to an H on metal", "neighbours": "O at 2.04, 2.04, 2.04 and 2.39 Å; H at 1.64 Å; nearest metal Ga at 2.92 Å", "from_the_defect_Å": 1.64, "in_the_perfect_film": "O at 1.94, 1.99, 2.04, 2.12 and 2.44 Å; nearest metal Zn at 2.66 Å", "moved_from_there_Å": 0.37, "in_the_perfect_film_in_r²SCAN": {"C_Q_MHz": -28.7, "η": 0.62}, "C_Q_MHz": {"r²SCAN": -15.2, "LAK": -15.7, "HSE06": -16.1}, "η": {"r²SCAN": 0.4, "LAK": 0.4, "HSE06": 0.38}}, {"nucleus": "⁷¹Ga of atom 42", "is": "a metal with a share of the trapped electrons", "neighbours": "O at 1.90, 1.98 and 2.07 Å; nearest metal Zn at 2.58 Å", "from_the_defect_Å": 1.57, "in_the_perfect_film": "O at 1.82, 1.83, 1.90 and 1.94 Å; nearest metal Ga at 3.23 Å", "moved_from_there_Å": 0.44, "s_electrons_gained_in_r²SCAN": 0.16, "in_the_perfect_film_in_r²SCAN": {"C_Q_MHz": -20.1, "η": 0.6}, "C_Q_MHz": {"r²SCAN": -33.2, "LAK": -34.4, "HSE06": -34.5}, "η": {"r²SCAN": 0.62, "LAK": 0.6, "HSE06": 0.6}}, {"nucleus": "⁶⁷Zn of atom 59", "is": "a metal with a share of the trapped electrons", "neighbours": "O at 1.97, 2.11 and 2.15 Å; nearest metal Ga at 2.58 Å", "from_the_defect_Å": 1.71, "in_the_perfect_film": "O at 1.92, 1.99, 2.00 and 2.07 Å; nearest metal In at 3.12 Å", "moved_from_there_Å": 0.4, "s_electrons_gained_in_r²SCAN": 0.06, "in_the_perfect_film_in_r²SCAN": {"C_Q_MHz": 21.0, "η": 0.8}, "C_Q_MHz": {"r²SCAN": 17.4, "LAK": 18.1, "HSE06": 18.0}, "η": {"r²SCAN": 0.47, "LAK": 0.46, "HSE06": 0.47}}], "other_atoms_within_4_Å": {"columns": "the atom (and its neighbours), its distance from the defect in Å, C_Q in MHz in the perfect film in r²SCAN, the same here in r²SCAN, LAK and HSE06, and η here in r²SCAN", "rows": ["In 12 (4 O and 1 H, was 5 O) 2.00 179 -189 -187 -201 0.90", "O 156 (InGaZn2) 2.36 -2.25 -1.81 -1.71 -1.85 0.91", "O 113 (Ga3) 2.62 4.95 4.95 4.65 5.16 0.65", "O 114 (Ga2Zn) 2.73 4.39 -5.00 -4.76 -5.14 0.95", "O 100 (Ga2Zn, was Ga2Zn2) 2.82 4.19 4.56 4.23 4.76 0.61", "Zn 68 (4 O) 2.92 18.7 -22.5 -22.7 -23.8 0.66", "O 111 (InGa2) 3.08 5.90 5.87 5.42 6.16 0.50", "O 115 (Ga2Zn2) 3.15 -1.78 2.92 2.72 3.02 0.62", "Ga 25 (4 O) 3.21 -10.9 8.8 8.8 9.2 0.88", "Zn 57 (4 O) 3.24 19.1 26.6 27.1 27.0 0.06", "O 169 (Ga2Zn2) 3.25 -1.99 -2.18 -2.10 -2.29 0.70", "O 140 (InGaZn) 3.29 5.05 5.42 4.97 5.67 0.18", "O 122 (InGa2) 3.33 6.13 6.04 5.62 6.29 0.15", "O 165 (Ga2Zn) 3.36 6.21 6.44 6.09 6.60 0.37", "O 74 (InGaZn2) 3.38 2.00 2.51 2.36 2.65 0.71", "O 86 (Ga2Zn) 3.62 5.61 5.59 5.19 5.78 0.34", "O 141 (Ga3) 3.66 5.01 5.33 5.08 5.50 0.51", "Ga 26 (4 O) 3.67 20.0 -21.6 -21.8 -22.4 0.70", "Zn 58 (4 O) 3.80 -20.2 30.7 31.2 31.3 0.93", "O 155 (GaZn2) 3.97 5.17 5.21 4.80 5.42 0.14", "Zn 62 (4 O) 3.99 -21.3 -20.7 -20.9 -21.7 0.88"]}, "run_times": ["r²SCAN ground state, with core levels and field gradients, in VASP, 2 runs (171 atoms): 465 to 692 s each on 16 vCPUs (AMD EPYC).", "LAK ground state, with core levels and field gradients, in VASP (171 atoms): 691 s on 16 vCPUs (AMD EPYC).", "HSE06 ground state, with core levels and field gradients, in VASP (171 atoms): 3,266 s on 16 vCPUs (AMD EPYC)."]}